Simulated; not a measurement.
{"formula": "NaCa2SbO", "space_group": "P4/mmm", "property": "effective masses", "method": {"name": "r²SCAN without spin–orbit coupling or phonons, as the bare bands' conductivity masses, averaged over each edge's carriers at 300 K", "program": "The DFT code and BoltzTraP2 26.3.1", "known_error": "In our tests against HSE06 with spin–orbit coupling, r²SCAN's mean masses were 8% off for the electrons of 12 semiconductors and 13% off for the holes of nine, which were mostly too light."}, "notes": ["A carrier's mass is the harmonic mean over directions.", "The distance to the next band is the least at one k-point, among the states within 0.1 eV of the edge.", "Spin–orbit coupling on its heavy atoms can change the masses markedly.", "The remaining notes are on the crystal's structure and ground state.", "With spin–orbit coupling a gap in r²SCAN is usually too narrow, so it needn't be nearer the real one than the gap without."], "caution": "The crystal's structure or ground state is in some doubt; see the notes after the results.", "values": {"electron_mass_mₑ": 0.22, "electron_masses_by_direction_mₑ": {"in the ab plane": 0.49, "along c": 0.11}, "electron_density_of_states_mass_mₑ": 0.27, "effective_density_of_conduction_states_at_300_K_per_cm3": 3.5e+18, "conduction_bottom_at": "Γ", "distance_to_the_next_conduction_band_eV": 1.32, "hole_mass_mₑ": 0.28, "hole_masses_by_direction_mₑ": {"in the ab plane": 0.52, "along c": 0.14}, "hole_density_of_states_mass_mₑ": 0.5, "effective_density_of_valence_states_at_300_K_per_cm3": 8.8e+18, "valence_top_at": "Γ", "distance_to_the_next_valence_band_eV": 0.0}, "structure": {"cell": {"a": 4.77, "c": 4.652}, "sites": [["Na", "1a", 0, 0, 0], ["Ca", "2e", 0, 0.5, 0.5], ["Sb", "1c", 0.5, 0.5, 0], ["O", "1b", 0, 0, 0.5]], "relaxed_in": "r²SCAN", "starting_structure": "a calculated one from the Alexandria database"}, "ground_state": {"method": "r²SCAN", "program": "dft", "energy_above_hull_meV_per_atom": 36, "magnetic_order": "none"}, "notes_on_the_results": {"notes": ["The remaining notes are on the crystal's structure and ground state.", "Without spin–orbit coupling, a narrow gap in r²SCAN of a compound of Sb, Te, Hg or Tl can be too wide as well as too narrow."]}, "run_times": {"this_property": ["r²SCAN single point with band energies, 6 runs (5 atoms, 5×5×5 k-mesh): from 8 s (bands at 60 k-points) to 12 s (bands at 320 k-points) on 4 vCPUs (Intel Xeon), summing to 66 s.", "BoltzTraP2, band interpolation and Boltzmann transport (5 atoms, 4 bands, 660 irreducible k-points): 23 s on 4 vCPUs (AMD EPYC).", "Together these used 5.9 vCPU-minutes."]}}